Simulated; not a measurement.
{"formula": "TlCr5Se8", "space_group": "C2/m", "property": "the band gap in LAK, TASK, mTASK or HLE17, semilocal stand-ins for a hybrid", "method": {"name": "a meta-GGA made for gaps, starting from the crystal as relaxed in r²SCAN", "program": "VASP 6.6.1", "settings": {"functional": "LAK"}, "run_in": "LAK", "in_general": "Each meta-GGA is self-consistent on the ground state's structure and magnetic order, without spin–orbit coupling. In our tests against measured gaps, mean errors for s–p semiconductors and wide-gap insulators were: TASK +0.1 and −0.5 eV, mTASK +0.4 and +0.5, LAK −0.2 and −2.4, HLE17 −0.3 and −1.7, and r²SCAN −0.6 and −2.5. All were low for oxides with empty d shells, and TASK averaged −0.7 in oxides and fluorides. VASP gives the levels, and our own scripts find the band edges. Any check in GPAW calls Libxc through a wrapper of our own for LAK and HLE17, and makes some of its PAW files afresh."}, "values": {"band_gap_in_LAK_in_eV": 0.7, "excess_of_the_least_direct_gap_over_the_band_gap_in_LAK_in_eV": 0.17}, "structure": {"cell": {"a": 18.949, "b": 3.665, "c": 9.089, "beta": 105.32}, "sites": [["Tl", "2a", 0, 0, 0], ["Cr", "2d", 0, 0.5, 0.5], ["Cr", "4i", 0.1578, 0, 0.4743], ["Cr", "4i", 0.2044, 0, 0.8343], ["Se", "4i", 0.0761, 0, 0.6515], ["Se", "4i", 0.2619, 0, 0.3441], ["Se", "4i", 0.3299, 0, 0.0109], ["Se", "4i", 0.4164, 0, 0.6775]], "relaxed_in": "r²SCAN", "starting_structure": "a measured one from the Crystallography Open Database"}, "notes_on_the_results": {"notes": ["Band gap in LAK, by VASP, on the structure and in the magnetic order that r²SCAN gave: 0.70 eV, indirect, from a point near k = (0.59, 0, 0.3) to a point near k = (0.94, 0.46, −0.47). Both edges belong to the majority spin. The least direct gap within one spin is 0.87 eV, at a point near k = (0, 0.15, 0). Here k is in the reciprocal axes of the conventional cell.", "Band gap in r²SCAN itself, by our DFT code in the ground state: 0.42 eV, indirect, from the zone-boundary point k = (1, 0, −0.5) to a point near k = (1, 0.47, −0.5).", "Moments within atomic spheres in LAK: Cr 2.92 μB (r²SCAN has 2.93)."]}, "run_times": {"this_calculation": ["VASP, LAK ground state and band-edge search, including its r²SCAN start (14 atoms, 80 k-points, spin-polarised): 1.7 h on 16 vCPUs (AMD EPYC)."]}}